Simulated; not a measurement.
{"formula": "Ba3Zn4Ge4", "space_group": "Immm", "property": "optical response and colour of a metal", "method": {"name": "r²SCAN", "program": "dft", "known_error": "In our tests on 21 metals, its reflectance near 633 nm missed the measured one by 4 percentage points in the median, but by 19 to 28 in copper, TiN and AuAl₂, and in an earlier test by 38 in VN."}, "notes": ["The spectrum is that of independent particles, without local fields or spin–orbit coupling. The free electrons' damping isn't calculated, but taken as 0.1 eV. The transitions between bands are smeared by 0.1 eV, and their lifetimes, which would smooth peaks and dips, are left out.", "A reflectance is a flat surface's at normal incidence, and the colour is that of its mirror reflection in daylight. They and ε are means over polarisations. The film is free-standing and has that mean ε, and the sunlight is AM1.5G. The sphere is far smaller than the wavelength, and a value for a range is a mean over photon energy.", "The lowest plasmon is taken as the first energy at which ε₁ rises through zero with an ε₂ under 2, or under 5 if that zero is sharp. The strongest peak of energy loss can lie far higher. Over 8 eV ε₁ often grazes zero, so the plasmon can be many eV wide, and another zero could have counted. Its energy hasn't been tested against measurement."], "values": {"unscreened_plasma_energy_of_free_electrons_eV": 2.36, "least_unscreened_plasma_energy_over_polarisations_eV": 1.04, "polarisation_of_plasmon_and_onset": "along a", "lowest_plasmon_eV": 11.43, "interband_onset_eV": null, "reflectance_percent": {"450 nm": 50, "550 nm": 50, "633 nm": 48, "650 nm": 47}, "permittivity_at_633_nm": {"ε1": 10, "ε2": 19}, "interband_ε2": {"0.5 eV": 20, "0.75 eV": 15, "1 eV": 15, "1.25 eV": 13, "1.5 eV": 17, "2 eV": 20, "3 eV": 14, "5 eV": 6.8}, "colour_CIELAB": {"L*": 76, "a*": -1, "b*": 0, "C*": 1}, "sunlight_absorbed_by_an_opaque_piece_percent": 53, "daylight_through_a_10_nm_film_percent": 23, "width_of_hyperbolic_range_eV": 0.14, "absorption_of_a_small_sphere_in_water_um2_per_um3": {"400 to 700 nm": 13, "700 to 1350 nm": 4.9}, "mean_interband_ε2_from_800_to_2500_nm": 15}, "structure": {"cell": {"a": 4.434, "b": 4.795, "c": 25.576}, "sites": [["Ba", "2a", 0, 0, 0], ["Ba", "4j", 0.5, 0, 0.1523], ["Zn", "4i", 0, 0, 0.2521], ["Zn", "4j", 0.5, 0, 0.4032], ["Ge", "4i", 0, 0, 0.4492], ["Ge", "4j", 0.5, 0, 0.3035]], "relaxed_in": "r²SCAN", "starting_structure": "a calculated one from the Open Quantum Materials Database"}, "ground_state": {"method": "r²SCAN", "program": "dft", "energy_above_hull_meV_per_atom": 9, "magnetic_order": "none"}, "notes_on_the_results": {"notes": ["The free electrons' plasma energy is 2.36 eV (3.0 along a, 2.6 along b and 1.0 along c). The plasmon is given for light polarised along a, where the crystal conducts best. That polarisation's ε₁ first rises through zero at 0.83 eV, but with an ε₂ of 13 that is too damped to count as a plasmon. The lowest zero that is sharp, or has little loss, is the plasmon at 11.43 eV.", "Up to 8 eV, the mean ε₂ of the transitions between bands has a local peak of 20 at 2.2 eV. For light polarised along a, the ε₂ of the transitions between bands is already over 1 at 0.3 eV, the lowest energy that is looked at, so no onset is given. A clear window, in which it stays under 1 just above the plasmon, is looked for only where the plasmon lies under 5 eV.", "At 633 nm, by axis, ε is 8.5 + 22i along a, 15 + 11i along b and 8.0 + 24i along c. Depending on the polarisation, it reflects 51% along a, 41% along b and 53% along c, a contrast of 12 points.", "The absorption of a small sphere of it in water has no strong, clear peak between 0.5 and 5 eV, but rises to 77 μm² per μm³ by 5 eV. The sphere's plasmon needs ε₁ near −3.5 and a small ε₂.", "From 0.3 eV, the lowest energy that is looked at, to 0.44 eV the crystal is hyperbolic: ε₁ is negative for one polarisation and positive for another, and in both larger in size than ε₂. The loss matters least at 0.32 eV, where ε is −64 + 71i along a, −50 + 41i along b and 28 + 16i along c. Its upper end is set by the negative ε₁, and just beyond it ε is −20 + 21i along b."]}, "run_times": {"this_property": ["r²SCAN single point with independent-particle optics (11 atoms, 240 k-points, 91 empty bands, k·p interpolation between the k-points): 86 min on 4 vCPUs (AMD EPYC)."]}}